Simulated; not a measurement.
{"formula": "TlY(SO4)2", "space_group": "C2/m", "property": "effective masses", "method": {"name": "r²SCAN without spin–orbit coupling or phonons, as the bare bands' conductivity masses, averaged over each edge's carriers at 300 K", "program": "The DFT code and BoltzTraP2 26.3.1"}, "notes": ["A carrier's mass is the harmonic mean over directions.", "The distance to the next band is the least at one k-point, among the states within 0.1 eV of the edge.", "Spin–orbit coupling on its heavy atoms can change the masses markedly.", "Coordinates of k are in the reciprocal axes of the conventional cell.", "The remaining notes are on the crystal's structure and ground state.", "The gap in r²SCAN is typically 20 to 30% too narrow, by our tests.", "With spin–orbit coupling a gap in r²SCAN is usually too narrow, so it needn't be nearer the real one than the gap without."], "caution": "Some of these results are doubtful; see the notes after them.", "values": {"electron_mass_mₑ": 0.73, "electron_masses_by_direction_mₑ": {"along b": 0.58, "at 19° from [101]": 0.7, "at 15° from [10−1]": 1.1}, "electron_density_of_states_mass_mₑ": 0.73, "effective_density_of_conduction_states_at_300_K_per_cm3": 1.6e+19, "conduction_bottom_at": "zone-boundary point k = (0, 0, 0.5)", "distance_to_the_next_conduction_band_eV": 0.33, "hole_mass_mₑ": 5.3, "hole_masses_by_direction_mₑ": {"at 6° from [10−1]": 3.4, "along b": 6.3, "at 3° from [101]": 8.9}, "hole_density_of_states_mass_mₑ": 7.5, "effective_density_of_valence_states_at_300_K_per_cm3": 5.2e+20, "valence_top_at": "zone-boundary point k = (0.5, 0.5, −0.5)", "distance_to_the_next_valence_band_eV": 0.0}, "structure": {"cell": {"a": 8.915, "b": 5.483, "c": 8.362, "beta": 93}, "sites": [["Tl", "2a", 0, 0, 0], ["Y", "2c", 0, 0, 0.5], ["S", "4i", 0.363, 0, 0.7185], ["O", "4i", 0.2352, 0, 0.5974], ["O", "4i", 0.3147, 0, 0.8811], ["O", "8j", 0.0438, 0.2804, 0.3114]], "relaxed_in": "r²SCAN", "starting_structure": "a calculated one from the Alexandria database"}, "ground_state": {"method": "r²SCAN", "program": "dft", "energy_above_hull_meV_per_atom": 20, "magnetic_order": "none"}, "notes_on_the_results": {"notes": ["The remaining notes are on the crystal's structure and ground state.", "The crystal lies 20 meV per atom above another structure of this formula, one built by analogy with a form of TlBiS₂O₈, in space group C2/c."], "on_the_method": {"known_error": "We have no test on bands as narrow as its holes', whose masses depend strongly on the functional, and whose real carriers often hop as small polarons."}}, "run_times": {"this_property": ["r²SCAN single point with band energies, 5 runs (12 atoms, 50 k-points): from 8 s (bands at 320 k-points) to 30 s (bands at 280 k-points) on 16 vCPUs (Intel Xeon), summing to 67 s.", "BoltzTraP2, band interpolation and Boltzmann transport (12 atoms, 8 bands, 563 irreducible k-points): 6 s on 4 vCPUs (AMD EPYC).", "Together these used 18 vCPU-minutes."]}}